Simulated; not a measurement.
{"formula": "LaAl3O6", "space_group": "C2/c", "property": "relaxed structure and formation energy", "method": {"name": "r²SCAN", "program": "dft", "known_error": "On oxides and halides in our tests, it missed measured formation enthalpies by 0.07 eV per atom and volumes by 1% on average. Its competing phases and elements may have used any of our builds. Put on one zero, their energies agreed within 0.13 meV per atom in nine of ten, but about one magnetic run in fifty ended in another state."}, "notes": ["A learned potential took the relaxation's first steps, and DFT finished it. No distortion of lower symmetry was looked for, except any that an order of spins or orbitals brings, so the crystal may be unstable against one.", "The hull is built from a list of measured and predicted phases of these elements, in the same method. Most of those were relaxed by a learned potential and then loosely by DFT, which in a few left the potential's cell as it was.", "A label such as Al1 counts that element's sites, in the structure's order.", "The formation energy is relative to double hcp La, fcc Al and O₂ molecules.", "Our list of phases has no other structure of this formula, so none was compared.", "The relaxed crystal is itself among the listed phases, one from the Materials Project.", "The gap in r²SCAN is typically 20 to 30% too narrow, by our tests."], "values": {"formation_energy_eV_per_atom": -3.359, "energy_above_hull_meV_per_atom": 103, "cohesive_energy_eV_per_atom": 6.53, "band_gap_eV": 4.67, "gap_is_direct": false, "least_direct_gap_eV": 4.74, "density_g_per_cm3": 4.02, "volume_Å3_per_atom": 13.05, "magnetic_order": "none", "dimensions_of_bonding": 3, "is_polar": false, "nearest_neighbours_Å": {"Al–O": 1.72, "La–O": 2.36}, "neighbours": {"La": "8 O at 2.36 to 2.77 Å [2 more O at 3.26 Å]", "Al1": "4 O (2 at 1.72 and 2 at 1.75 Å) [AlO₄ tetrahedron, angles 103 to 123°]", "Al2": "4 O at 1.74 to 1.81 Å [AlO₄, with angles of 96 to 138°]", "O1": "2 Al at 1.72 and 1.74 Å (149° apart) and 1 La at 2.36 Å", "O2": "2 Al at 1.75 and 1.77 Å (132° apart) and 2 La at 2.53 and 2.77 Å", "O3": "2 Al at 1.78 and 1.81 Å (132° apart) and 1 La at 2.72 Å"}, "shortest_distances_of_other_pairs_Å": {"La–Al": 3.12, "Al–Al": 3.22}, "lowest_mixture_of_other_formulas": [{"formula": "Al2O3", "space_group": "R-3c", "share_of_atoms": 0.5, "formation_energy_eV_per_atom": -3.308, "structure_is_from": "the Materials Project"}, {"formula": "LaAlO3", "space_group": "R-3c", "share_of_atoms": 0.5, "formation_energy_eV_per_atom": -3.617, "structure_is_from": "the Materials Project"}], "energy_above_that_mixture_meV_per_atom": 103}, "structure": {"cell": {"a": 10.785, "b": 8.888, "c": 6.23, "beta": 119.04}, "sites": [["La", "4e", 0, 0.1851, 0.25], ["Al", "4e", 0, 0.8084, 0.25], ["Al", "8f", 0.2042, 0.4411, 0.1754], ["O", "8f", 0.103, 0.2841, 0.0214], ["O", "8f", 0.1097, 0.0804, 0.6807], ["O", "8f", 0.1725, 0.4291, 0.4356]], "relaxed_in": "r²SCAN", "before_relaxation": {"source": "a calculated one from the Alexandria database", "space_group": "C2/c", "cell": {"a": 10.929, "b": 8.975, "c": 6.263, "beta": 119.08}, "sites": [["La", "4e", 0, 0.1877, 0.25], ["Al", "4e", 0, 0.8086, 0.25], ["Al", "8f", 0.205, 0.4401, 0.1755], ["O", "8f", 0.1023, 0.2836, 0.0231], ["O", "8f", 0.1097, 0.0823, 0.6786], ["O", "8f", 0.1727, 0.4304, 0.4351]]}}, "notes_on_the_results": {"notes": ["Through its 8 O, La shares edges with 2 La and 5 Al, and corners with 6 Al. Through its 4 O, Al1 shares edges with 3 La, and corners with 4 Al (Al–O–Al 132 to 149°). Through its 4 O, Al2 shares an edge with 1 La, and corners with 3 La and 4 Al (Al–O–Al 132 to 149°).", "No moments survive from a start with parallel spins.", "The band gap is indirect, from the zone-boundary point k = (1, 0, 0) to Γ. The least direct gap lies at Γ. Here k is in the reciprocal axes of the conventional cell."]}, "run_times": {"relaxation_and_ground_state": ["The learned potential PET-MAD, first guess at the structure, which DFT may not use (20 atoms): 15 s on 4 vCPUs (AMD EPYC).", "r²SCAN single point, 2 runs (20 atoms): 8 s (36 k-points, spin-polarised) and 11 s (144 k-points) on 4 vCPUs.", "r²SCAN relaxation (20 atoms, 36 k-points, 5 steps): 12 s on 4 vCPUs (Intel Xeon 6975P-C).", "r²SCAN single point with band energies, 2 runs (20 atoms, 36 k-points): 9 s (bands at 10 k-points) and 17 s (bands at 87 k-points) on 4 vCPUs (Intel Xeon 6975P-C).", "Together these used 4.8 vCPU-minutes."]}}